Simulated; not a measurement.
{"formula": "Tl3U2PuS6", "space_group": "C2/m", "property": "effective masses", "method": {"name": "r²SCAN+rVV10 without spin–orbit coupling or phonons, as the bare bands' conductivity masses, averaged over each edge's carriers at 300 K", "program": "The DFT code and BoltzTraP2 26.3.1", "known_error": "Our tests don't cover masses that fail their checks, or that are from a gap under 0.1 eV."}, "notes": ["Carrier masses, by BoltzTraP2 on the DFT code's bands in r²SCAN+rVV10 without spin–orbit coupling, whose gap is 0.08 eV. They are averaged over the carriers in all of a band edge's valleys at 300 K, with one relaxation time. The figures in these notes are only a guide, and aren't given as values.", "Values are capped at 50 mₑ. A heavier mass is only rough, and the interpolation's noise can make it far too light.", "In reality an actinide's 5f bands are much changed by spin–orbit coupling and by correlation, which are left out, so the figures for any edge that is made of them are only a rough guide.", "The remaining notes are on the crystal's structure and ground state.", "A partly filled 5f shell has several states in r²SCAN, and a calculation can end in one that is up to 0.1 eV per atom above the lowest, with another gap and another ranking of the magnetic orders.", "The ground state's moments on uranium and plutonium are the spins alone, without the orbital moments that spin–orbit coupling brings. The real moments on uranium and plutonium, and their order, may be quite different, or they may vanish.", "r²SCAN puts the filled 5f levels of uranium and plutonium too high and the empty ones too low, so the real gap may be much wider than r²SCAN's.", "r²SCAN+rVV10 can choose the wrong magnetic order, or give one to a crystal that really has none."], "caution": "Some of these results are doubtful; see the notes after them.", "values": {"electron_mass_mₑ": null, "hole_mass_mₑ": null}, "structure": {"cell": {"a": 7.057, "b": 12.189, "c": 7.847, "beta": 107.21}, "sites": [["Tl", "2a", 0, 0, 0], ["Tl", "4g", 0, 0.3346, 0], ["U", "4h", 0, 0.167, 0.5], ["Pu", "2d", 0, 0.5, 0.5], ["S", "4i", 0.2311, 0, 0.7029], ["S", "8j", 0.2369, 0.3321, 0.7047]], "relaxed_in": "r²SCAN+rVV10", "starting_structure": "a calculated one from the Alexandria database"}, "ground_state": {"method": "r²SCAN+rVV10", "program": "dft", "energy_above_hull_meV_per_atom": 39, "magnetic_order": "antiferromagnetic"}, "notes_on_the_results": {"notes": ["Electrons: 0.76 mₑ along b, 7.56 along a and 1500 normal to the ab plane, with a harmonic mean of 2.08. Their density-of-states mass, with all bands and valleys, is 6.78 mₑ. At the edge's own wavevector, the next band of its spin lies 0.20 eV higher. Among the states within 0.1 eV of the edge, that vertical distance falls to about 0.09 eV.", "Holes: 0.35 mₑ along a, 1.78 along b and 1700 normal to the ab plane, with a harmonic mean of 0.89. Their density-of-states mass, with all bands and valleys, is 3.67 mₑ. At the edge's own wavevector, the next band of its spin lies 0.19 eV lower. Among the states within 0.1 eV of the edge, that vertical distance falls to about 0.09 eV.", "The magnetic cell is twice as large as the crystal's primitive cell. That folds the bands, so the next band can be the same one, brought from another wavevector.", "With a gap under 0.1 eV the masses are unsure, since a slight error in the levels could close it, or change a light mass greatly."]}, "run_times": {"this_property": ["r²SCAN+rVV10 single point with band energies, 7 runs (24 atoms, 147 k-points, spin-polarised): from 12 min (bands at 34 k-points) to 37 min (bands at 251 k-points) on 16 vCPUs (Intel Xeon), summing to 2.3 h.", "BoltzTraP2, band interpolation and Boltzmann transport (24 atoms, 18 bands, 684 irreducible k-points): 46 s on 4 vCPUs (Intel Xeon).", "Together these used 37 vCPU-hours."]}}